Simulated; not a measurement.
{"fragment": "SiBr2I2", "formula": "SiBr2I2", "face": "ScSi(010)", "about": "Part of a network of reactions for the thermal atomic layer deposition of ScSi on itself. The slab was cut from the crystal at rev-vdW-DF2's lattice (a = 3.975, b = 9.870, c = 3.658 Å), and is 7.6 Å thick, with its lowest 50% of atoms held and Sc and Si outermost. In rev-vdW-DF2 it had the lowest surface energy of 26 endings of 9 low-index faces that aren't polar, each in its smallest cell, at chemical potentials midway between those of the film's equilibria with its two neighbouring solids. In rev-vdW-DF2's tests of this slab with Cl, CO and an adatom, a finer k-mesh than the energies' moved an energy of adsorption by up to 0.01 eV (0.6%), a wider cell (where the site was the same) by 0.007 eV (0.3%), and more held layers by 0.02 eV (1.1%), where the percentages are of those energies' mean size. Its low work function can bring the program's warning of density in the vacuum, but 7.5 Å more vacuum moved the energies of HN(CH₃)₂, CH₃ and Br by at most 0.001 eV (0.1% of their binding).", "method": "Plane-wave PAW DFT. rev-vdW-DF2 made the structures and vibrations, from starts that learned potentials proposed, and r²SCAN+rVV10, optB88-vdW and RPBE are single points on those structures. optB88-vdW is close kin to rev-vdW-DF2, so their agreement shows little, and RPBE has no dispersion, so it binds large fragments too weakly. A star marks what is adsorbed. Each fragment is alone in its cell on a clean face, where a film that grows is crowded and rough. Energies are electronic, with no zero-point energy unless they say so. The slab is Sc32Si32, with its lowest 32 atoms held, in a cell of 1.16 nm² by 27.5 Å, with a dipole correction. Its k-mesh is 2×2 shifted for structures and 3×3 for energies, which are extrapolated from a Gaussian smearing of 0.2 eV. Each energy had a search for lower electronic states. rev-vdW-DF2's also tested for a magnet, and the other methods have spin only where it found one. Free molecules and solids were relaxed in rev-vdW-DF2 too, in cells and meshes of their own, and each method has one cutoff for them and the slab. Atoms count as bonded within 1.22 times the sum of their covalent radii plus 0.1 Å, and hollows of different stacking aren't told apart. Wavenumbers are with the slab held still, so by the reduced mass the stretch of a bond to one of its atoms is too low, by up to about half where that atom is much the lighter.", "search": "The learned potential PET-MAD relaxed 112 starts, which were made by bringing the free molecule down onto the face, so a form that lies behind a barrier isn't among them. Another learned potential relaxed 144 more starts. DFT relaxed 2 of the proposed structures.", "known_errors": ["Against 9 binding energies of H, O and small molecules on Ru, Rh and Ir, derived from measurements, the mean absolute error was 0.33 eV (29% of the mean size) in rev-vdW-DF2, 0.49 (43%) in r²SCAN+rVV10, 0.33 (29%) in optB88-vdW and 0.29 (25%) in RPBE. In rev-vdW-DF2, all of them were too strong. RPBE's error is mostly that of NH₃ and two alkanes, which it binds too weakly or not at all. In rev-vdW-DF2, 7 differences between them of over 0.2 eV (0.61 on average) were 25% off, and 100% had the right sign. So rev-vdW-DF2 missed our pass mark (0.2 eV and 25%, with differences under 50% off and 85% right in sign). Trends between faces are barely tested. No measured case had a halogen, a precursor or a large ligand, or was on Mo or a compound.", "A random 75 early fragments were searched again, about three times as hard and from another seed. In rev-vdW-DF2 that found a state over 0.1 eV lower (3% of a mean formation energy) in 6 of them, by at most 0.8 eV. The larger ones among them had had about 50 to 65 starts on PET-MAD, where later ones have 112."], "first_starts_that_became_something_else_on_PET-MAD": {"SiBr2I* + I*": 45, "2 Br* + 2 I* + Si*": 36, "SiBrI2* + Br*": 13, "SiBrI* + Br* + I*": 6, "others": 12}, "outcome": "No minimum was found in which it stays whole. In rev-vdW-DF2 the lowest of its starts relaxed to SiBrI2* + Br*.", "run_times": ["a search for a fragment's poses with the learned potential PET-MAD (69 atoms): 455 s on 16 vCPUs (AMD EPYC).", "relaxations with a learned potential, and not DFT (69 atoms): 19 s on one shared H100.", "rev-vdW-DF2 relaxation of a slab, 3 runs (64 to 69 atoms): 66 to 509 s each on 16 vCPUs (AMD EPYC, Intel Xeon).", "rev-vdW-DF2 single point on a slab, with a search for lower electronic states, 2 runs (64 atoms): 44 to 457 s each on 16 vCPUs (Intel Xeon).", "r²SCAN+rVV10 single point on a slab, with a search for lower electronic states (64 atoms): 309 s on 16 vCPUs (Intel Xeon).", "optB88-vdW single point on a slab, with a search for lower electronic states (64 atoms): 57 s on 16 vCPUs (Intel Xeon).", "RPBE single point on a slab, with a search for lower electronic states (64 atoms): 38 s on 16 vCPUs (AMD EPYC)."]}